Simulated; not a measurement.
{"formula": "KInAs", "space_group": "C2/m", "property": "relaxed structure and formation energy", "method": {"name": "r²SCAN+rVV10", "program": "dft"}, "notes": ["A learned potential took the relaxation's first steps, and DFT finished it. No distortion of lower symmetry was looked for, except any that an order of spins or orbitals brings, so the crystal may be unstable against one.", "The hull is built from a list of measured and predicted phases of these elements, in the same method. Most of those were relaxed by a learned potential and then loosely by DFT, which in a few left the potential's cell as it was.", "The formation energy is relative to bcc K, fcc In and grey As.", "Our list of phases has no other structure of this formula, so none was compared."], "caution": "Some of these results are doubtful; see the notes after them.", "values": {"formation_energy_eV_per_atom": -0.57, "energy_above_hull_meV_per_atom": 0, "cohesive_energy_eV_per_atom": 2.78, "band_gap_eV": 0.68, "gap_is_direct": false, "least_direct_gap_eV": 0.93, "density_g_per_cm3": 4.15, "volume_Å3_per_atom": 30.51, "magnetic_order": "none", "dimensions_of_bonding": 3, "is_polar": false, "nearest_neighbours_Å": {"In–As": 2.72, "K–As": 3.28}, "neighbours": {"K": "4 As (1 at 3.28, 2 at 3.30 and 1 at 3.38 Å) [KAs₄, with angles of 82, 103, 104 and 130°]", "In": "3 As (2 at 2.72 and 1 at 2.77 Å) and 1 In at 2.92 Å [InAs₃, with angles of 99 and 105°]", "As": "3 In (2 at 2.72 and 1 at 2.77 Å) and 4 K (1 at 3.28, 2 at 3.30 and 1 at 3.38 Å)"}, "shortest_distances_of_other_pairs_Å": {"K–In": 3.65}, "lowest_mixture_of_other_formulas": [{"formula": "K3In2As3", "space_group": "Cmce", "share_of_atoms": 0.615, "formation_energy_eV_per_atom": -0.592, "structure_is_from": "the Materials Project"}, {"formula": "K3In3As4", "space_group": "Pnna", "share_of_atoms": 0.256, "formation_energy_eV_per_atom": -0.572, "structure_is_by_analogy": true}, {"formula": "KIn4", "space_group": "I4/mmm", "share_of_atoms": 0.128, "formation_energy_eV_per_atom": -0.237, "structure_is_from": "the Materials Project"}], "energy_above_that_mixture_meV_per_atom": -29}, "structure": {"cell": {"a": 11.109, "b": 4.319, "c": 7.769, "beta": 100.84}, "sites": [["K", "4i", 0.1195, 0, 0.3295], ["In", "4i", 0.3794, 0, 0.0493], ["As", "4i", 0.181, 0, 0.7727]], "relaxed_in": "r²SCAN+rVV10", "before_relaxation": {"source": "a calculated one from the Alexandria database", "space_group": "C2/m", "cell": {"a": 11.249, "b": 4.393, "c": 7.903, "beta": 100.8}, "sites": [["K", "4i", 0.12, 0, 0.3297], ["In", "4i", 0.3787, 0, 0.0489], ["As", "4i", 0.1805, 0, 0.7727]]}}, "notes_on_the_results": {"notes": ["With a gap as narrow as this crystal's, r²SCAN+rVV10 can put the wrong valley lowest, as it does in Ge.", "Through its 3 As, In shares edges with 2 In, and corners with 2 In (In–As–In 105°). That count leaves out K.", "The relaxed crystal is itself among the listed phases, one from Alexandria.", "No moments survive from a start with parallel spins.", "The band gap is indirect, from the zone-boundary point k = (1, 0, 0) to a point near k = (0.6, 0, −0.17). At their nearest, the two edges' k-points lie 0.29 Å⁻¹ apart. The least direct gap lies at a point near k = (0.72, 0, −0.16). Here k is in the reciprocal axes of the conventional cell.", "At its size, the gap in r²SCAN+rVV10 is typically 20 to 40% too narrow, by our tests, and can be under half the real one."], "on_the_method": {"known_error": "On compounds with a large volume per atom in our tests, it missed measured formation enthalpies by 0.06 eV per atom and volumes by 1.7% on average. Its competing phases and elements may have used any of our builds. Put on one zero, their energies agreed within 0.13 meV per atom in nine of ten, but about one magnetic run in fifty ended in another state."}}, "run_times": {"relaxation_and_ground_state": ["The learned potential PET-MAD, first guess at the structure, which DFT may not use (6 atoms): 13 s on 4 vCPUs (Intel Xeon).", "r²SCAN+rVV10 single point, 2 runs (6 atoms): 9 s (200 k-points) and 11 s (60 k-points, spin-polarised) on 4 vCPUs.", "r²SCAN+rVV10 relaxation (6 atoms, 108 k-points, 6 steps): 9 s on 16 vCPUs (AMD EPYC).", "r²SCAN+rVV10 single point with band energies (6 atoms, 128 k-points, bands at 237 k-points): 8 s on 16 vCPUs (AMD EPYC).", "r²SCAN+rVV10 single point with band energies, 2 runs (6 atoms, 128 k-points): 9 s (bands at 22 k-points) and 16 s (bands at 62 k-points) on 4 vCPUs.", "Together these used 8.4 vCPU-minutes."]}}